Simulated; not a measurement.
{"formula": "Y2Hf2O7", "space_group": "Fd-3m", "property": "Raman spectrum", "method": {"name": "harmonic modes at Γ, from force constants, Born charges and Raman tensors by perturbation theory in r²SCAN, with Placzek's formula for a powder's areas at 532 nm and 300 K, off resonance", "program": "The DFT code, with our own scripts for the modes, their symmetries and their areas", "known_error": "In our tests on 40 insulators, half of 110 measured Raman lines were met within 1.4%, and nine in ten within 7%; the line of largest area was the one that is measured strongest in 8 of 10 crystals (whose spectra we took from memory), and no efficiency was set against a measured one."}, "notes": ["Strongest means of largest area. Widths aren't calculated, and a narrow line may stand taller.", "Only a few kinds of bond are examined in naming a mode's motion, so it may also stretch others.", "The values leave out spin–orbit coupling.", "The remaining notes are on the crystal's structure and ground state.", "The gap in r²SCAN is typically 20 to 30% too narrow, by our tests."], "values": {"lines_allowed_by_symmetry": 6, "strongest_line_cm-1": 311, "strongest_line_percent_of_area": 58, "strongest_line_efficiency_1e-9_per_cm_per_sr": 170, "total_efficiency_1e-9_per_cm_per_sr": 290, "lines": [{"frequency_cm-1": 311, "symmetry": "T2g", "area_percent_of_strongest": 100, "kinetic_energy_and_motion": "O 100%"}, {"frequency_cm-1": 340, "symmetry": "Eg", "area_percent_of_strongest": 21, "kinetic_energy_and_motion": "O 100%"}, {"frequency_cm-1": 407, "symmetry": "T2g", "area_percent_of_strongest": 16, "kinetic_energy_and_motion": "O 100%"}, {"frequency_cm-1": 506, "symmetry": "A1g", "area_percent_of_strongest": 23, "kinetic_energy_and_motion": "O 100%"}, {"frequency_cm-1": 527, "symmetry": "T2g", "area_percent_of_strongest": 9, "kinetic_energy_and_motion": "O 100%"}, {"frequency_cm-1": 800, "symmetry": "T2g", "area_percent_of_strongest": 4, "kinetic_energy_and_motion": "O 100%; stretches Hf–O"}], "optical_modes_by_where_symmetry_allows_them": {"Raman": "A1g + Eg + 4T2g", "infrared": "7T1u", "neither Raman nor infrared": "3A2u + 3Eu + 2T1g + 4T2u"}, "mean_electronic_permittivity": 4.2}, "structure": {"origin_choice": 2, "cell": {"a": 10.457}, "sites": [["Y", "16c", 0, 0, 0], ["Hf", "16d", 0.5, 0.5, 0.5], ["O", "8a", 0.125, 0.125, 0.125], ["O", "48f", 0.4117, 0.125, 0.125]], "relaxed_in": "r²SCAN", "starting_structure": "a calculated one from the Materials Project"}, "ground_state": {"method": "r²SCAN", "program": "dft", "energy_above_hull_meV_per_atom": 34, "magnetic_order": "none"}, "notes_on_the_results": {"notes": ["For the three strongest lines, the sites with at least 15% of the kinetic energy are: O2 (96%) in the T2g line at 311 cm⁻¹; O2 (100%) in the A1g line at 506 cm⁻¹; O2 (100%) in the Eg line at 340 cm⁻¹. An element's sites are numbered in the structure's order.", "A separate calculation of its harmonic spectrum, by frozen waves, found no imaginary mode at its own wavevectors."]}, "run_times": {"this_property": ["r²SCAN DFPT Γ-point phonons, permittivity and Born charges with their ground state (22 atoms, 3×3×3 k-mesh, further k-points of its own for the field's response): 45 s on 16 vCPUs (AMD EPYC).", "r²SCAN DFPT Raman tensors and χ⁽²⁾ with their ground state (22 atoms, 3×3×3 k-mesh, further k-points of its own for the field's response): 4 s on one H100 GPU.", "Together these used 12 vCPU-minutes and 4 s of an H100."]}}